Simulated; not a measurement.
{"formula": "TlCeTe2", "space_group": "R-3m", "property": "relaxed structure and formation energy", "method": {"name": "r²SCAN+rVV10", "program": "our DFT code", "known_error": "On compounds with a large volume per atom in our tests, it missed measured formation enthalpies by 0.06 eV per atom and volumes by 1.7% on average. Its competing phases and elements may have used any of our builds. Put on one zero, their energies agreed within 0.13 meV per atom in nine of ten, but about one magnetic run in fifty ended in another state."}, "notes": ["A learned potential took the relaxation's first steps, and DFT finished it. No distortion of lower symmetry was looked for, except any that an order of spins or orbitals brings, so the crystal may be unstable against one.", "The values with spin–orbit coupling rest on a further run, with no atom moved and the spins started along c. All the others leave it out. In our tests on six compounds, our DFT code and VASP differed by 0.01 eV per atom on average in the coupling's effect on the formation energy.", "The hull is built from a list of measured and predicted phases of these elements, in the same method. Most of those were relaxed by a learned potential and then loosely by DFT, which in a few left the potential's cell as it was.", "Without spin–orbit coupling, which lowers free atoms of Tl, Pb, Bi and Po, the cohesive energy is too high.", "The formation energy is relative to hcp Tl, fcc Ce and trigonal Te.", "r²SCAN leaves the 4f electron of trivalent Ce at the Fermi level, which can make an insulator a metal. A partly filled 4f shell has several states in r²SCAN, and a calculation can end in one that is up to 0.1 eV per atom above the lowest.", "Its gap is called direct or indirect in the zone of the magnetic cell, which is twice as large as the crystal's primitive cell and folds its bands.", "r²SCAN+rVV10 can choose the wrong magnetic order, or give one to a crystal that really has none.", "The moment on Ce is the spin alone, without the orbital moment, which opposes the spin and is usually larger."], "caution": "Some of these results are doubtful; see the notes after them.", "structure": {"cell": {"a": 4.591, "c": 24.121}, "sites": [["Tl", "3a", 0, 0, 0], ["Ce", "3b", 0, 0, 0.5], ["Te", "6c", 0, 0, 0.2411]], "relaxed_in": "r²SCAN+rVV10", "before_relaxation": {"source": "a calculated one from the Open Quantum Materials Database", "space_group": "R-3m", "cell": {"a": 4.619, "c": 24.476}, "sites": [["Tl", "3a", 0, 0, 0], ["Ce", "3b", 0, 0, 0.5], ["Te", "6c", 0, 0, 0.2414]]}}, "values": {"formation_energy_eV_per_atom": -1.245, "energy_above_hull_meV_per_atom": 0, "cohesive_energy_eV_per_atom": 4.17, "band_gap_eV": 0.98, "gap_is_direct": true, "least_direct_gap_eV": 0.98, "density_g_per_cm3": 6.79, "volume_Å3_per_atom": 36.68, "magnetic_order": "antiferromagnetic", "kind_of_order_is_decided_in_this_method": true, "net_moment_μB_per_formula_unit": 0.0, "formation_energy_with_spin_orbit_eV_per_atom": -1.204, "band_gap_with_spin_orbit_eV": 0.89, "dimensions_of_bonding": 3, "is_polar": false, "nearest_neighbours_Å": {"Ce–Te": 3.2, "Tl–Te": 3.46}, "neighbours": {"Tl": "6 Te at 3.46 Å [TlTe₆ octahedron, angles 83 to 97°]", "Ce": "6 Te at 3.20 Å [CeTe₆ octahedron]", "Te": "3 Ce at 3.20 Å and 3 Tl at 3.46 Å"}, "lowest_mixture_of_other_formulas": [{"formula": "Ce2Te3", "space_group": "Pnma", "share_of_atoms": 0.556, "formation_energy_eV_per_atom": -1.74, "structure_is_from": "the Materials Project"}, {"formula": "Tl9CeTe6", "space_group": "I4/m", "share_of_atoms": 0.444, "formation_energy_eV_per_atom": -0.578, "structure_is_from": "the Materials Project"}], "energy_above_that_mixture_meV_per_atom": -21}, "notes_on_the_results": {"notes": ["Through its 6 Te, Tl shares edges with 6 Tl and 6 Ce, and corners with 6 Ce. Through its 6 Te, Ce shares edges with 6 Tl and 6 Ce, and corners with 6 Tl.", "Learned potentials relaxed some other structures of this formula and put them higher, and DFT didn't calculate them. The nearest are in space groups Fm-3m and I4/mcm, and are estimated to lie about 180 and 210 meV per atom higher.", "The relaxed crystal is itself among the listed phases, one built by analogy with a form of TlNdTe₂.", "Beside the open 4f shell of trivalent Ce, the gap in r²SCAN+rVV10 usually opens at the 4f levels, and one of this size was typically a third of HSE06's in our tests."]}, "run_times": {"relaxation_and_ground_state": ["The learned potential PET-MAD, first guess at the structure, which DFT may not use (4 atoms): 11 s on 4 vCPUs (AMD EPYC).", "Our DFT code, r²SCAN+rVV10 single point, 6 runs (4 atoms, spin-polarised): from 36 s to 56 s (both of those: 196 k-points, light settings) on 4 vCPUs (Intel Xeon), summing to 4.4 min.", "Our DFT code, r²SCAN+rVV10 single point, 3 runs (8 atoms, 196 k-points, spin-polarised, light settings): 29 to 34 s each on 16 vCPUs, summing to 96 s.", "Our DFT code, r²SCAN+rVV10 relaxation, 4 runs (spin-polarised): from 30 s (4 atoms, 256 k-points, 8 steps) to 10 min (8 atoms, 968 k-points, 6 steps) on 16 vCPUs, summing to 15 min.", "Our DFT code, r²SCAN+rVV10 single point (4 atoms, 392 k-points, light settings): 13 s on 4 vCPUs (Intel Xeon).", "Our DFT code, r²SCAN+rVV10 single point, 2 runs (8 atoms, 100 k-points, spin-polarised, light settings): 12 to 38 s each on 16 vCPUs.", "Our DFT code, r²SCAN+rVV10 single point with band energies, 3 runs (8 atoms, spin-polarised): from 46 s (48 k-points, bands at 13 k-points) to 3.4 min (968 k-points, bands at 143 k-points) on 16 vCPUs (Intel Xeon), summing to 7.4 min.", "Our DFT code, r²SCAN+rVV10+SOC single point with band energies (8 atoms, 48 k-points, bands at 13 k-points): 1.7 min on 16 vCPUs (AMD EPYC).", "Together these used 7.3 vCPU-hours."]}}